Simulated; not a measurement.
{"formula": "Cs3TlAu6S5", "space_group": "P31m", "property": "effective masses", "method": {"name": "r²SCAN+rVV10 without spin–orbit coupling or phonons, as the bare bands' conductivity masses, averaged over each edge's carriers at 300 K", "program": "The DFT code and BoltzTraP2 26.3.1", "known_error": "We have no test on bands as narrow as its holes', whose masses depend strongly on the functional, and whose real carriers often hop as small polarons, while in our tests the electrons' masses of 12 semiconductors were 8% off HSE06's."}, "notes": ["A carrier's mass is the harmonic mean over directions.", "The distance to the next band is the least at one k-point, among the states within 0.1 eV of the edge.", "Spin–orbit coupling on its heavy atoms can change the masses markedly.", "Coordinates of k are in the reciprocal axes of the conventional cell.", "The remaining notes are on the crystal's structure and ground state.", "The gap in r²SCAN+rVV10 is typically 20 to 30% too narrow, by our tests."], "values": {"electron_mass_mₑ": 0.9, "electron_masses_by_direction_mₑ": {"in the ab plane": 0.91, "along c": 0.88}, "electron_density_of_states_mass_mₑ": 1.4, "effective_density_of_conduction_states_at_300_K_per_cm3": 4.1e+19, "conduction_bottom_at": "near k = (0.65, −0.32, 0.06)", "distance_to_the_next_conduction_band_eV": 0.35, "hole_mass_mₑ": 11, "hole_masses_by_direction_mₑ": {"in the ab plane": 14, "along c": 8.4}, "hole_density_of_states_mass_mₑ": 11, "effective_density_of_valence_states_at_300_K_per_cm3": 9.3e+20, "valence_top_at": "near k = (0.33, 0.25, 0.42)", "distance_to_the_next_valence_band_eV": 0.13}, "structure": {"cell": {"a": 10.064, "c": 5.349}, "sites": [["Cs", "3c", 0.3855, 0, 0], ["Tl", "1a", 0, 0, 0.4148], ["Au", "6d", 0.1702, 0.7191, 0.5159], ["S", "2b", "1/3", "2/3", 0.2861], ["S", "3c", 0.7597, 0, 0.7493]], "relaxed_in": "r²SCAN+rVV10", "starting_structure": "a calculated one, made by putting other elements into a structure from the Materials Project or the Crystallography Open Database and relaxing it with the learned potential PET-OMat"}, "ground_state": {"method": "r²SCAN+rVV10", "program": "dft", "energy_above_hull_meV_per_atom": 19, "magnetic_order": "none"}, "run_times": {"this_property": ["r²SCAN+rVV10 single point with band energies, 5 runs (15 atoms, 24 k-points): from 15 s (bands at 23 k-points) to 39 s (bands at 112 k-points) on 16 vCPUs, summing to 2.2 min.", "r²SCAN+rVV10 single point with band energies (15 atoms, 24 k-points, bands at 2 k-points): 25 s on 4 vCPUs (Intel Xeon).", "BoltzTraP2, band interpolation and Boltzmann transport (15 atoms, 6 bands, 219 irreducible k-points): 5 s on 4 vCPUs (AMD EPYC).", "Together these used 38 vCPU-minutes."]}}